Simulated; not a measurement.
{"formula": "Pb4FeSb6S14", "space_group": "Pbam", "property": "relaxed structure and ground state", "method": {"name": "PBEsol", "program": "dft", "in_general": "The crystal is relaxed with density functional theory in a plane-wave PAW code, using PBEsol, a GGA functional, with spin. DFT starts from a learned potential's guess (PET-MAD or PET-OMat) where that lies near the starting structure, and from the starting structure too where the guess goes far. A few collinear magnetic orders are tried wherever a moment survives, and the relaxation keeps the starting symmetry unless such an order lowers it. All this is at 0 K, for perfectly ordered crystals, without zero-point energy, spin–orbit coupling, a Hubbard U or long-range dispersion forces.", "caveats": ["Spin–orbit coupling, which is left out, may narrow or close this gap. In our tests on 186 insulators with lead, pooled over methods from PBE and r²SCAN to hybrids and G₀W₀, it took 0.3 eV off the gap in the median, and up to 1.4."]}, "values": {"volume_Å3_per_atom": 22.56, "density_g_per_cm3": 6.08, "formation_energy_eV_per_atom": -0.369, "band_gap_eV": 0.3, "least_direct_gap_eV": 0.31, "magnetic_order": "none"}, "structure": {"cell": {"a": 15.45, "b": 18.995, "c": 3.844}, "sites": [["Pb", "4g", 0.0762, 0.2587, 0], ["Pb", "4g", 0.173, 0.8634, 0], ["Fe", "2a", 0, 0, 0], ["Sb", "4h", 0.1067, 0.4503, 0.5], ["Sb", "4h", 0.132, 0.6588, 0.5], ["Sb", "4h", 0.1825, 0.0707, 0.5], ["S", "4g", 0.0011, 0.3979, 0], ["S", "4g", 0.0739, 0.0999, 0], ["S", "4g", 0.2229, 0.4942, 0], ["S", "4g", 0.2264, 0.7049, 0], ["S", "4h", 0.0533, 0.7724, 0.5], ["S", "4h", 0.0814, 0.9669, 0.5], ["S", "4h", 0.1891, 0.3391, 0.5]], "relaxed_in": "PBEsol", "starting_structure": "a measured one from the Crystallography Open Database", "before_relaxation": {"space_group": "P2_1/c", "cell": {"a": 4.024, "b": 19.074, "c": 15.737, "beta": 91.89}, "sites": [["Pb", "4e", 0.0362, 0.1406, 0.1823], ["Pb", "4e", 0.0585, 0.2398, 0.4253], ["Fe", "2a", 0, 0, 0], ["Sb", "4e", 0.3814, 0.6591, 0.87], ["Sb", "4e", 0.3819, 0.5488, 0.1042], ["Sb", "4e", 0.4109, 0.0633, 0.8198], ["S", "4e", 0.0126, 0.6063, 0.5812], ["S", "4e", 0.031, 0.0038, 0.2859], ["S", "4e", 0.0452, 0.1021, 0.503], ["S", "4e", 0.077, 0.2036, 0.7243], ["S", "4e", 0.4301, 0.7309, 0.4479], ["S", "4e", 0.4492, 0.6591, 0.1826], ["S", "4e", 0.4767, 0.5437, 0.4042]]}}, "measured": ["The calculation began from the structure of COD 9012800 (Léone et al., Solid State Sciences, 2003, doi:10.1016/S1293-2558(03)00090-6)."], "notes_on_the_results": {"notes": ["Relaxed Pb₄FeSb₆S₁₄: space group Pbam, 50 atoms in the primitive cell, 22.56 Å³ per atom, 6.08 g/cm³", "The crystal began in space group P2_1/c with 50 atoms in the primitive cell, and ended within 0.03 Å of this higher symmetry.", "Neighbours: Pb1 has 7 S at 2.84 to 3.22 Å. Pb2 has 8 S at 2.91 to 3.18 Å. Fe has 6 S (2 at 2.22 and 4 at 2.38 Å) [FeS₆ octahedron, angles 72 to 108°]. Sb1 and Sb3 have 5 S at 2.47 to 2.82 Å. Sb2 has 5 S (1 at 2.48, 2 at 2.57 and 2 at 3.01 Å). S1 has 4 Sb (2 at 2.71 and 2 at 3.01 Å) and 1 Pb at 2.89 Å. S2 has 1 Fe at 2.22 Å, 2 Sb at 2.61 Å and 1 Pb at 3.02 Å. S3 has 4 Sb (2 at 2.76 and 2 at 2.82 Å) and 1 Pb at 2.96 Å. S4 has 2 Sb at 2.57 Å (97° apart) and 2 Pb at 3.12 and 3.22 Å. S5 has 1 Sb at 2.48 Å and 4 Pb (2 at 2.84 and 2 at 3.18 Å). S6 has 2 Fe at 2.38 Å, 1 Sb at 2.52 Å, 1 S at 2.81 Å and 2 Pb at 3.09 Å. S7 has 1 Sb at 2.47 Å and 4 Pb (2 at 2.91 and 2 at 3.01 Å). The shortest Sb–Sb distance is 3.32 Å, Fe–Sb 3.67 Å, Pb–Fe 3.73 Å, Pb–Pb 3.84 Å and Fe–Fe 3.84 Å.", "DFT ends in this structure both from the starting structure and from a learned potential's guess.", "Formation energy: −0.369 eV per atom, from fcc Pb (space group Fm-3m), hcp Fe (space group P6_3/mmc, antiferromagnetic in PBEsol, unlike the real metal; PBEsol puts this form 37 meV per atom lower than bcc Fe), rhombohedral Sb (space group R-3m) and orthorhombic S₈ (space group Fddd).", "Magnetism: no moments.", "This is the lowest state found from ten collinear starts. With each relaxed and with the full k-points, this state lies 269 meV per Fe below parallel spins.", "Band gap (PBEsol): 0.30 eV, indirect, from a point near k = (0.05, 0, 0.07) to a point near k = (0.33, 0, 0). At their nearest, the two edges' k-points lie 0.16 Å⁻¹ apart. The least direct gap is 0.31 eV, at a point near k = (0.3, 0, 0). Spin–orbit coupling, which is left out, may narrow or close this gap. In our tests on 186 insulators with lead, pooled over methods from PBE and r²SCAN to hybrids and G₀W₀, it took 0.3 eV off the gap in the median, and up to 1.4. Here k is in the reciprocal axes of the conventional cell."]}, "run_times": {"this_calculation": ["The learned potential PET-OMat, first guess at the structure, which DFT may not use (50 atoms): 16 s on 4 vCPUs (AMD EPYC).", "PBEsol single point, 16 runs: from 24 s (50 atoms, 8 k-points, spin-polarised) to 2.8 min (100 atoms, 16 k-points, spin-polarised, light settings) on 16 vCPUs, summing to 16 min.", "PBEsol relaxation, 7 runs: from 32 s (50 atoms, 16 k-points, 6 steps) to 13 min (100 atoms, 12 k-points, spin-polarised, 8 steps) on 16 vCPUs, summing to 28 min.", "PBEsol single point with band energies, 4 runs (50 atoms, 20 k-points): from 39 s (bands at 23 k-points) to 3.9 min (bands at 28 k-points) on 16 vCPUs, summing to 6.3 min.", "Together these used 13 vCPU-hours."]}}